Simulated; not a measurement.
{"formula": "Ba2Co(SeO3)2Cl2", "space_group": "Pnnm", "property": "effective masses", "method": {"name": "r²SCAN+U without spin–orbit coupling or phonons, as the bare bands' conductivity masses, averaged over each edge's carriers at 300 K", "program": "The DFT code and BoltzTraP2 26.3.1"}, "notes": ["A carrier's mass is the harmonic mean over directions.", "The distance to the next band is the least at one k-point, among the states within 0.1 eV of the edge.", "The moments are held in their order, which a real crystal may have lost at 300 K. Another order, even of nearly the same energy, can halve or double a heavy mass.", "Values are capped at 50 mₑ. A heavier mass is only rough, and the interpolation's noise can make it far too light.", "These masses can depend strongly on the U, and with the same U two codes differed by a quarter in one of our tests. Real carriers in such a crystal may hop as small polarons, which are left out.", "The remaining notes are on the crystal's structure and ground state.", "In our tests on oxides, the gap in r²SCAN with a U missed measured ones by 0.5 eV on average, and was about as often too wide as too narrow.", "r²SCAN+U can choose the wrong magnetic order, or give one to a crystal that really has none."], "caution": "Some of these results are doubtful; see the notes after them.", "values": {"electron_mass_mₑ": "over 50", "electron_masses_by_direction_mₑ": {"along a": "over 50", "along c": "over 50", "along b": "over 50"}, "electron_density_of_states_mass_mₑ": 18, "effective_density_of_conduction_states_at_300_K_per_cm3": 2e+21, "distance_to_the_next_conduction_band_of_its_spin_eV": 0.0, "hole_mass_mₑ": 17, "hole_masses_by_direction_mₑ": {"along b": 11, "along a": 21, "along c": 25}, "hole_density_of_states_mass_mₑ": 13, "effective_density_of_valence_states_at_300_K_per_cm3": 1.1e+21, "distance_to_the_next_valence_band_of_its_spin_eV": 0.0}, "structure": {"cell": {"a": 6.781, "b": 12.687, "c": 5.398}, "sites": [["Ba", "4g", 0.2981, 0.269, 0], ["Co", "2a", 0, 0, 0], ["Se", "4g", 0.2459, 0.5728, 0], ["Cl", "4g", 0.3218, 0.897, 0], ["O", "4g", 0.0881, 0.6745, 0], ["O", "8h", 0.1005, 0.1086, 0.2599]], "relaxed_in": "r²SCAN+U (U = 2.3 eV on Co)", "starting_structure": "a measured one from the Crystallography Open Database"}, "ground_state": {"method": "r²SCAN+U", "program": "dft", "energy_above_hull_meV_per_atom": 0, "magnetic_order": "antiferromagnetic"}, "notes_on_the_results": {"notes": ["Electrons: 74 mₑ along a, 88 along c and 1300 along b, with a harmonic mean of 120. Their density-of-states mass, with all bands and valleys, is 18.5 mₑ. At the edge's own wavevector, the next band of its spin lies 0.01 eV higher. Among the states within 0.1 eV of the edge, that vertical distance falls to zero.", "The magnetic cell is twice as large as the crystal's primitive cell. That folds the bands, so the next band can be the same one, brought from another wavevector.", "A check of the slopes at some points suggests that the interpolation makes the holes about 9% too light."], "on_the_method": {"known_error": "We have no test on magnets or on bands as narrow as its electrons' and holes', whose masses depend strongly on the functional and the U, and whose real carriers often hop as small polarons."}}, "run_times": {"this_property": ["r²SCAN+U single point with band energies, 8 runs (52 atoms, 48 k-points, spin-polarised): from 70 s (bands at 1 k-point) to 8.4 min (bands at 160 k-points) on 16 vCPUs (AMD EPYC), summing to 46 min.", "BoltzTraP2, band interpolation and Boltzmann transport (52 atoms, 28 bands, 134 irreducible k-points): 4 s on 4 vCPUs (Intel Xeon).", "Together these used 12 vCPU-hours."]}}